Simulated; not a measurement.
{"formula": "NiWO4", "space_group": "P2/c", "property": "relaxed structure and ground state", "method": {"name": "PBE", "program": "VASP 6.6.1", "in_general": "The crystal is relaxed with density functional theory in VASP, a plane-wave PAW code, using PBE, a GGA functional, with spin. DFT starts from a learned potential's guess (PET-MAD or PET-OMat) where that lies near the starting structure, and from the starting structure too where the guess goes far. A few collinear magnetic orders are tried wherever a moment survives, and the relaxation keeps the starting symmetry unless such an order lowers it. All this is at 0 K, for perfectly ordered crystals, without zero-point energy, spin–orbit coupling, a Hubbard U or long-range dispersion forces. VASP gives the energies, forces and stresses, and our own optimiser moves the atoms and the cell, with the stress corrected for the finite cutoff."}, "values": {"volume_Å3_per_atom": 10.89, "density_g_per_cm3": 7.79, "formation_energy_eV_per_atom": -1.671, "band_gap_eV": 1.15, "least_direct_gap_eV": 1.24, "magnetic_order": "antiferromagnetic", "net_spin_moment_μB_per_formula_unit": 0.0, "largest_atomic_spin_moment_μB": 1.51}, "structure": {"cell": {"a": 4.616, "b": 5.713, "c": 4.955, "beta": 90.06}, "sites": [["Ni", "2e", 0, 0.1542, 0.25], ["W", "2f", 0.5, 0.6778, 0.25], ["O", "4g", 0.2402, 0.1229, 0.5952], ["O", "4g", 0.2798, 0.3903, 0.0694]], "relaxed_in": "PBE", "starting_structure": "a measured one from the Crystallography Open Database", "before_relaxation": {"space_group": "P2/c", "cell": {"a": 4.599, "b": 5.661, "c": 4.907, "beta": 90.03}, "sites": [["Ni", "2e", 0, 0.1616, 0.25], ["W", "2f", 0.5, 0.6786, 0.25], ["O", "4g", 0.2356, 0.1228, 0.6047], ["O", "4g", 0.2759, 0.3895, 0.0796]]}}, "measured": ["Measured at an unlisted temperature: a = 4.599 Å, b = 5.661 Å, c = 4.907 Å and β = 90.03° (Weitzel, Zeitschrift für Kristallographie 144, 238, 1976; COD 8103678). The relaxed volume is 2.3% larger. In the measured cell, the relaxed fractional coordinates put every atom within 0.06 Å of its measured place."], "notes_on_the_results": {"notes": ["Relaxed NiWO₄: space group P2/c, 12 atoms in the primitive cell, 10.89 Å³ per atom, 7.79 g/cm³", "Neighbours: Ni has 6 O (2 at 2.05, 2 at 2.07 and 2 at 2.08 Å) [NiO₆ octahedron, angles 81 to 99°]. W has 6 O (2 at 1.82, 2 at 1.92 and 2 at 2.13 Å) [WO₆ octahedron, uneven bonds, angles 76 to 103°]. O1 has 1 W at 1.82 Å and 2 Ni at 2.05 and 2.08 Å. O2 has 2 W at 1.92 and 2.13 Å and 1 Ni at 2.07 Å. The shortest Ni–Ni distance is 3.04 Å, W–W 3.20 Å and Ni–W 3.52 Å.", "Formation energy: −1.671 eV per atom, from ferromagnetic fcc Ni (space group Fm-3m), bcc W (space group Im-3m) and O₂ molecules.", "Magnetism: antiferromagnetic, with no net moment. Spins are parallel out to 3.04 Å, and opposed in all of the Ni–Ni pairs at 4.62 Å and in none at 4.66 Å. The spins form alternating (100) layers, 4.6 Å apart. The moments within atomic spheres, whose radii are about 0.4 of each atom's shortest bond and so grow with it, are Ni ±1.51, O1 ±0.07 μB.", "This is the lowest state found from 13 collinear starts. On the structure relaxed from parallel spins, rougher runs with fewer k-points give the states these energies in meV per Ni, by the share of Ni–Ni pairs that are opposed: this order (none at 3.04 Å, all at 4.62 Å and none at 4.66 Å), −30; none at 3.04 Å, none at 4.62 Å and all at 4.66 Å, −18.5; half at 3.04 Å, all at 4.62 Å and half at 4.66 Å, −16.9; none at 3.04 Å, all at 4.62 Å and all at 4.66 Å, −15.6; all at 3.04 Å, none at 4.62 Å and all at 4.66 Å, −12.9; parallel, 0. With the full k-points, and relaxed only where that promised a gain, this state lies 30 meV per Ni below parallel spins. This order promised next to none, so its structure is the one to which the parallel start relaxed. The list leaves out further states, from −15.0 up.", "Band gap (PBE): 1.15 eV, indirect. The least direct gap is 1.24 eV. That is in the zone of the magnetic cell, which is twice as large as the crystal's primitive cell and folds its bands."]}, "run_times": {"this_calculation": ["VASP, PBE single point, 10 runs (12 atoms): from 45 s (36 k-points, spin-polarised, light settings) to 5.1 min (144 k-points, spin-polarised) on 16 vCPUs, summing to 21 min.", "VASP, PBE single point, 11 runs (24 atoms, spin-polarised): from 81 s (36 k-points, light settings) to 18 min (32 k-points, light settings) on 32 vCPUs, summing to 62 min.", "The learned potential PET-OMat, finite-difference Hessian to precondition DFT's relaxation (12 atoms): 8 s on 4 vCPUs (AMD EPYC).", "VASP, PBE relaxation (12 atoms, 72 k-points, spin-polarised, 3 steps): 3.5 min on 16 vCPUs (Intel Xeon).", "VASP, PBE single point with band energies (24 atoms, 72 k-points, bands at 148 k-points, spin-polarised): 21 min on 32 vCPUs (AMD EPYC).", "Together these used 51 vCPU-hours."]}}